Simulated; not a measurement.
{"formula": "InS", "space_group": "Pnnm", "property": "infrared spectrum", "method": {"name": "r²SCAN, from the harmonic vibrations at Γ and the Born charges", "program": "dft", "known_error": "In our tests of r²SCAN on 200 measured infrared and Raman lines of 41 crystals, half of the frequencies were within 1.6% and nine in ten within 7%, soft ones worst, but no intensity was compared with a measurement."}, "notes": ["The lines are at their harmonic, transverse frequencies. Stability away from Γ wasn't calculated. Only some are described one by one, mostly the strongest. Intensities are areas, averaged over directions and for a mole of the formula as it's written. A relative one has the largest as 100, and is null where symmetry forbids the line. Brackets give the direction of the field that is absorbed. Only the main shares of the kinetic energy are given. A line with no motion named may still stretch bonds.", "The remaining notes are on the crystal's structure and ground state.", "The gap in r²SCAN is typically 20 to 30% too narrow, by our tests."], "structure": {"cell": {"a": 4.707, "b": 10.658, "c": 3.963}, "sites": [["In", "4g", 0.124, 0.1194, 0], ["S", "4g", 0.042, 0.6553, 0]], "relaxed_in": "r²SCAN", "starting_structure": "a calculated one from the Materials Project"}, "values": {"infrared_active_lines": 7, "strongest_line_cm-1": 229, "its_intensity_km_per_mol": 288, "total_intensity_km_per_mol": 805, "highest_polar_longitudinal_frequency_cm-1": 322, "lines": [{"frequency_cm-1": 41, "symmetry": "B2g", "relative_intensity": null, "raman_active": true, "kinetic_energy": "In 81%, S 19%"}, {"frequency_cm-1": 84, "symmetry": "B2u (∥ b)", "relative_intensity": 3, "raman_active": false, "kinetic_energy": "In 88%"}, {"frequency_cm-1": 98, "symmetry": "B3u (∥ a)", "relative_intensity": 6, "raman_active": false, "kinetic_energy": "In 82%, S 18%"}, {"frequency_cm-1": 194, "symmetry": "B3u (∥ a)", "relative_intensity": 34, "raman_active": false, "kinetic_energy": "S 69%, In 31%"}, {"frequency_cm-1": 223, "symmetry": "B2u (∥ b)", "relative_intensity": 51, "raman_active": false, "kinetic_energy": "S 75%, In 25%"}, {"frequency_cm-1": 229, "symmetry": "B1u (∥ c)", "relative_intensity": 100, "raman_active": false, "kinetic_energy": "S 78%, In 22%", "motion": "stretches In–S"}, {"frequency_cm-1": 285, "symmetry": "B2u (∥ b)", "relative_intensity": 50, "raman_active": false, "kinetic_energy": "S 91%", "motion": "stretches In–S"}, {"frequency_cm-1": 289, "symmetry": "B3u (∥ a)", "relative_intensity": 35, "raman_active": false, "kinetic_energy": "S 92%", "motion": "stretches In–S"}, {"frequency_cm-1": 338, "symmetry": "B1g", "relative_intensity": null, "raman_active": true, "kinetic_energy": "S 79%, In 21%", "motion": "stretches In–S"}], "all_absorbing_lines_cm-1": [84, 98, 194, 223, 229, 285, 289], "their_relative_intensities": [3, 6, 34, 51, 100, 50, 35]}, "ground_state": {"method": "r²SCAN", "program": "dft", "energy_above_hull_meV_per_atom": 0, "magnetic_order": "none"}, "notes_on_the_results": {"notes": ["By symmetry, the optical modes are 4Ag + 4B1g + 2B2g + 2B3g, seen in Raman spectra alone; B1u + 3B2u + 3B3u, seen in infrared spectra alone; and 2Au, seen in neither.", "The Born charges, as means over directions and each element's atoms, are 2.57 for In and −2.57 for S.", "The remaining notes are on the crystal's structure and ground state.", "The crystal's relaxation began in space group P2_1/c with 8 atoms in the primitive cell, and ended within 0.03 Å of the higher symmetry of space group Pnnm."]}, "run_times": {"this_property": ["r²SCAN DFPT Γ-point phonons, permittivity and Born charges with their ground state (8 atoms, 80 k-points, 320-point k-mesh for the field's response in a reduced basis): 2.2 min on 16 vCPUs (AMD EPYC)."]}}